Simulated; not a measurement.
{"formula": "FrAu3S2", "space_group": "P-3m1", "property": "refractive index and optical absorption", "method": {"name": "r²SCAN+rVV10 by independent particles, moved to HSE06's gap, without excitons, local fields, phonons or spin–orbit coupling", "program": "dft", "known_error": "In our tests on 54 crystals with direct gaps over 1.2 eV, it missed the refractive index measured below the gap by 3% on average, while Abbe numbers were about a quarter too high, and absorption near the edge was often only half the measured."}, "notes": ["The onsets share the error of HSE06's gap. In our tests on 150 semiconductors to which it gave 1 to 4 eV, HSE06 missed the measured gap by 0.3 eV on average, and was up to about 1 eV too narrow in ionic ones.", "The remaining notes are on the crystal's structure and ground state.", "Nearly all the compounds of Fr from which the hull is built are copies of like elements' compounds, so a missing competing phase is likelier than usual.", "The gap in r²SCAN+rVV10 is typically 20 to 30% too narrow, by our tests.", "With spin–orbit coupling a gap in r²SCAN+rVV10 is usually too narrow, so it needn't be nearer the real one than the gap without."], "caution": "Some of these results are doubtful; see the notes after them.", "values": {"refractive_index_at_long_wavelengths": 2.42, "electronic_permittivity": 5.86, "refractive_index_at_589_nm": 2.6, "refractive_index_at_589_nm_by_polarisation": {"across c": 2.69, "along c": 2.39}, "birefringence_at_long_wavelengths": 0.218, "birefringence_at_589_nm": 0.304, "abbe_number": 9.2, "onset_of_direct_absorption_at_1_per_μm_eV": 2.84, "onset_above_band_gap_eV": 0.14, "onset_of_direct_absorption_at_10_per_μm_eV": 3.4, "direct_absorption_at_589_nm_per_μm": 0, "efficiency_of_an_ideal_solar_cell_0.5_μm_thick_by_direct_absorption_percent": 6.1}, "structure": {"cell": {"a": 6.307, "c": 4.964}, "sites": [["Fr", "1a", 0, 0, 0], ["Au", "3f", 0.5, 0, 0.5], ["S", "2d", "1/3", "2/3", 0.2083]], "relaxed_in": "r²SCAN+rVV10", "starting_structure": "a guess, made by putting other elements into another crystal's structure, with its cell estimated from like compounds, by learned potentials and a fit to DFT's volumes"}, "ground_state": {"method": "r²SCAN+rVV10", "program": "dft", "energy_above_hull_meV_per_atom": 0, "magnetic_order": "none"}, "notes_on_the_results": {"notes": ["Every transition is moved up by 0.52 eV, which makes the least direct gap 2.83 eV, as in HSE06. The band gap in HSE06 is 2.70 eV, and without phonons nothing is absorbed between the two.", "The transition across r²SCAN+rVV10's least direct gap, at A, is allowed: its Kane energy 2|p|²/m is 3.62 eV, as a mean over polarisations (5.0 across c and 0.92 along c). Several states lie at each end, and the Kane energy is summed over those at one end.", "The polarisations' onsets lie close together: their spread, from where one reaches 1 per μm to where all do, is 0.08 eV.", "Up to 10 eV, the mean ε₂, smoothed by 0.1 eV, has peaks of 6.1 at 3.7 eV, 6.8 at 5.1 eV, 8.9 at 5.8 eV and 4.7 at 8.8 eV.", "Sunlight (AM1.5G) offers 4.0 mA/cm² above the band gap of 2.70 eV, of which a film 500 nm thick on a mirror, with no reflection at its front, absorbs 2.8 by direct transitions. With only the radiative loss of a perfect absorber with that gap, a film's efficiency would be 6.1%.", "Spin–orbit coupling, which is left out, narrows the least direct gap by 0.30 eV, and may move the onsets by as much. The Abbe number would be lower, with the edge so near to blue light. A solar cell's efficiency could be far from this one."]}, "run_times": {"this_property": ["HSE06 single point with band energies (6 atoms, 80 k-points, bands at 4 k-points): 22 s on 16 vCPUs (Intel Xeon).", "r²SCAN+rVV10 single point with independent-particle optics, 2 runs (6 atoms, 150 k-points): 26 s (1 k-point for the optics, 12 empty bands) and 6.1 min (31 empty bands, k·p interpolation between the k-points) on 4 vCPUs (Intel Xeon).", "Together these used 32 vCPU-minutes."]}}